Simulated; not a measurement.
{"material": "amorphous SiO₂/largely crystalline HfO₂ with an oxide layer of 75% U and 25% Te", "family": "dipole layers between amorphous silica and largely crystalline hafnia", "design": {"dopant": "Te", "codopant": "U", "share": 75}, "added_cations_1e14_per_cm2": {"Te": 1.81, "U": 5.44}, "method": "Learned potentials made this structure. NEP89 quenched the two films, and PET-MAD relaxed them, and then, with every mass set to 25 u, melted the middle of the stack at 5000 K, held it at 3200 K for 4.5 ps, cooled it to 1400 K in 9 ps and then to 100 K, and relaxed it. r²SCAN at 500 eV (PAW, Γ point, dipole correction) then relaxed it for up to 12 steps, towards 0.12 eV/Å. Atoms tagged 0 stayed where the potentials put them, and those tagged 2 moved as one body. The undoped stacks' and crystalline oxides' values were calculated beforehand in the DFT code, with the same PAW files. A threshold shift is the vacuum step of a blank, which is the same stack with a layer of HfO₂, less this stack's.", "check_against_measurements": "This method missed its check: for six elements, differences between mean shifts were 0.32 V off, where 0.25 was allowed and predicting no change gives 0.44. That supports a large change's direction, and not its size. The other quantities are unchecked. No measured shift was compared for Te. No measured shift was compared for U.", "limits": "There is no silicon channel, gate metal or fixed charge, and the layer was put at the interface by hand. The potentials have no explicit long-range electrostatics. PET-MAD's energies favour large dipoles more than r²SCAN's do, so it probably exaggerates differences between layers. The slab's free faces can set its gap. The melt's height is fixed by an assumed volume for each oxide, which the added thickness mostly repeats.", "note": "This is one small glass. Its step scatters from glass to glass by 0.6 to 1.2 V, depending on the layer, so only the mean of many is a prediction. A state's shares are as the DFT code divides it among the atoms, and another division would give other shares.", "zero_of_the_shifts": "The blank only adds HfO₂ to HfO₂, which should shift nothing, yet its vacuum step lies 0.26 ± 0.05 V from that of the stack with no layer, for an unknown cause. So the zero of these shifts is unsure by about that much, and those from the blank were mostly more negative than the measured ones.", "threshold_shift_of_all_cells_V": {"mean": -0.305, "standard_error": 0.071, "cells": 121, "mean_from_the_stack_with_no_layer": -0.029}, "r2SCAN": {"vacuum_step_hafnia_less_silica_eV": -2.047, "slab_gap_eV": 1.279, "highest_filled_state_shares": {"Si": 0.01, "O": 0.78, "Hf": 0.01, "U": 0.09, "Te": 0.11}, "lowest_empty_state_shares": {"Si": 0.0, "O": 0.12, "Hf": 0.0, "U": 0.88, "Te": 0.0}, "threshold_shift_V": 0.799, "largest_force_left_eV_per_angstrom": 0.11, "dopants": {"Te": {"effective_coordination_number": 3.06, "oxygen_bond_angstrom": 1.9, "share_of_its_oxygens_on_Si": 0.17, "share_of_its_oxygens_on_Hf": 0.33}, "U": {"effective_coordination_number": 3.86, "oxygen_bond_angstrom": 1.979, "share_of_its_oxygens_on_Si": 0.08, "share_of_its_oxygens_on_Hf": 0.44}}, "Si_O_Si_bridges": 46, "oxygens_on_one_Si": 4, "O_O_bonds": 0}, "structure_from_the_learned_potentials": {"cell_angstrom": [10.5, 10.5, 30.0], "elements": "Si O O O O O O Si O Si O O Si O Si Si O O O O O O O Si O Si Si Si O Si O O Si O Si O O O Si Si O O O O O O Si Si O O O O O O Si Si O O O O O Si Si O O O O Si O Si O Si Hf O O Hf O O Hf Hf Hf O O Hf O O Hf O O O O O O Hf Hf O O Hf O O O O O O O O Hf O O Hf O O Hf Hf O O Hf O O O O O O Hf O Hf O O O Hf O O O Hf Hf Hf Hf O O O O O Hf Hf U O O O O O O O U O O O U O O O Te O O U O O U O U O O O O Te", "tags": "111010101010111010011001010101100011111010010110000111001101001101000001211112221112221121212212111211121112221221221211222121111212212121212222111111111111111111111111111111", "positions_angstrom": [[7.417, 5.322, 11.903], [2.937, 9.625, 11.089], [0.908, 5.525, 13.06], [4.388, 4.452, 5.925], [1.994, 7.01, 11.168], [7.135, 4.186, 5.858], [1.925, 1.614, 11.75], [8.097, 5.47, 6.234], [7.318, 9.566, 19.152], [2.338, 1.19, 5.67], [6.148, 1.505, 9.646], [5.652, 2.505, 7.302], [5.701, 7.379, 9.483], [7.236, 6.888, 9.328], [9.874, 6.054, 13.071], [0.326, 8.301, 8.294], [8.158, 9.158, 11.52], [5.387, 7.601, 7.903], [7.51, 8.94, 6.836], [8.674, 4.961, 12.851], [3.456, 5.185, 12.269], [2.685, 3.723, 7.637], [7.8, 0.941, 7.427], [0.958, 2.691, 10.944], [9.202, 10.196, 5.281], [4.717, 2.023, 10.266], [0.176, 9.542, 5.612], [1.942, 5.523, 11.833], [9.549, 5.746, 5.533], [3.076, 0.459, 12.018], [9.684, 6.987, 11.748], [5.148, 8.707, 5.641], [6.307, 1.23, 8.074], [0.181, 9.492, 7.226], [1.791, 8.568, 10.738], [4.645, 3.609, 10.461], [9.604, 8.255, 9.374], [4.86, 6.206, 10.273], [7.356, 5.331, 8.94], [5.132, 10.328, 5.897], [5.997, 4.685, 12.331], [1.743, 5.409, 5.697], [5.978, 4.854, 8.139], [1.464, 4.245, 10.94], [0.517, 6.892, 7.504], [3.513, 1.736, 9.228], [4.745, 4.952, 11.337], [0.481, 6.482, 5.93], [0.49, 7.967, 5.144], [2.345, 2.781, 5.212], [3.814, 0.568, 5.352], [5.77, 8.647, 10.486], [1.683, 8.559, 9.126], [9.994, 2.439, 11.601], [2.765, 4.144, 6.067], [6.256, 7.944, 6.572], [7.685, 4.684, 10.388], [7.058, 6.905, 12.048], [8.501, 5.274, 7.809], [4.476, 1.187, 11.623], [6.557, 0.323, 5.234], [7.849, 10.387, 6.165], [6.678, 8.474, 11.859], [3.687, 7.109, 14.93], [1.267, 0.123, 5.04], [0.984, 2.375, 9.351], [5.297, 0.058, 7.523], [2.272, 2.344, 8.383], [1.971, 1.234, 7.253], [5.749, 4.013, 6.748], [7.004, 6.656, 5.954], [9.508, 8.411, 11.005], [10.06, 2.353, 24.525], [6.462, 3.937, 17.454], [6.914, 4.116, 21.12], [3.235, 7.414, 19.605], [7.304, 0.623, 21.339], [3.662, 4.102, 24.952], [2.22, 7.6, 23.43], [4.811, 5.85, 24.518], [3.036, 4.174, 19.389], [7.278, 7.593, 21.368], [0.271, 2.896, 14.114], [10.059, 5.852, 24.533], [6.06, 5.851, 22.933], [6.102, 0.6, 24.899], [0.484, 5.873, 20.857], [9.81, 4.151, 20.81], [8.911, 7.603, 24.96], [10.068, 7.582, 20.847], [8.914, 0.609, 24.96], [2.432, 9.314, 19.468], [8.912, 4.101, 24.955], [4.809, 9.348, 24.523], [0.703, 9.238, 20.794], [0.81, 9.346, 22.948], [8.276, 9.507, 14.497], [8.772, 0.373, 19.277], [1.857, 2.492, 19.221], [0.854, 4.104, 24.898], [3.537, 4.338, 17.398], [4.953, 7.882, 20.449], [4.221, 1.358, 17.686], [3.338, 9.349, 23.136], [2.038, 7.531, 21.342], [2.534, 2.387, 15.643], [2.812, 6.201, 16.42], [8.59, 2.354, 23.136], [0.854, 0.602, 24.898], [7.476, 7.602, 23.426], [8.052, 5.871, 16.435], [3.662, 7.6, 24.95], [10.061, 9.352, 24.535], [6.088, 6.052, 20.813], [8.589, 9.354, 23.149], [3.334, 5.851, 23.134], [0.558, 2.377, 20.82], [0.817, 2.351, 22.942], [4.256, 5.523, 20.246], [10.036, 0.524, 20.948], [0.808, 5.855, 22.946], [3.341, 2.349, 23.141], [6.103, 4.107, 24.898], [6.008, 2.181, 20.837], [3.663, 0.598, 24.954], [6.282, 9.349, 20.768], [3.038, 10.369, 13.508], [9.53, 8.404, 16.584], [5.276, 0.743, 14.969], [7.477, 0.604, 23.432], [4.878, 0.33, 20.392], [8.588, 5.854, 23.145], [6.102, 7.597, 24.894], [10.053, 6.388, 16.405], [7.474, 4.104, 23.426], [3.118, 0.8, 19.457], [4.809, 2.351, 24.53], [0.284, 0.634, 15.373], [6.063, 2.357, 22.948], [2.055, 0.753, 21.228], [0.853, 7.603, 24.908], [6.063, 9.347, 22.941], [2.224, 4.1, 23.425], [2.226, 0.6, 23.427], [0.774, 2.71, 16.175], [5.114, 3.662, 14.996], [10.256, 9.445, 19.004], [3.918, 7.062, 17.806], [6.947, 5.934, 18.962], [1.899, 4.085, 21.289], [9.774, 6.718, 14.513], [1.289, 7.452, 16.849], [4.764, 2.491, 16.284], [4.296, 2.726, 20.038], [6.002, 8.958, 15.944], [1.502, 0.59, 17.672], [7.456, 0.168, 15.568], [9.655, 5.348, 18.482], [7.354, 2.23, 19.289], [0.403, 9.186, 11.385], [6.342, 5.801, 17.118], [1.061, 4.952, 16.174], [6.838, 1.497, 16.709], [0.424, 9.683, 16.957], [3.043, 9.538, 16.063], [8.321, 1.665, 14.092], [8.504, 3.883, 18.922], [9.08, 0.374, 17.286], [4.372, 9.221, 14.773], [9.806, 2.301, 19.125], [9.556, 3.194, 16.728], [1.79, 5.872, 19.284], [5.802, 9.001, 13.117], [10.0, 1.365, 13.305]]}, "structure_after_r2SCAN": {"cell_angstrom": [10.5, 10.5, 30.0], "elements": "Si O O O O O O Si O Si O O Si O Si Si O O O O O O O Si O Si Si Si O Si O O Si O Si O O O Si Si O O O O O O Si Si O O O O O O Si Si O O O O O Si Si O O O O Si O Si O Si Hf O O Hf O O Hf Hf Hf O O Hf O O Hf O O O O O O Hf Hf O O Hf O O O O O O O O Hf O O Hf O O Hf Hf O O Hf O O O O O O Hf O Hf O O O Hf O O O Hf Hf Hf Hf O O O O O Hf Hf U O O O O O O O U O O O U O O O Te O O U O O U O U O O O O Te", "tags": "111010101010111010011001010101100011111010010110000111001101001101000001211112221112221121212212111211121112221221221211222121111212212121212222111111111111111111111111111111", "positions_angstrom": [[7.426, 5.45, 11.924], [2.884, 9.816, 11.097], [0.909, 5.603, 12.966], [4.388, 4.452, 5.925], [2.067, 7.186, 11.236], [7.135, 4.186, 5.858], [1.956, 1.826, 11.779], [8.097, 5.47, 6.234], [7.674, 10.103, 19.174], [2.338, 1.19, 5.67], [6.159, 1.538, 9.643], [5.652, 2.505, 7.302], [5.709, 7.424, 9.478], [7.238, 6.922, 9.319], [9.912, 6.203, 13.042], [0.326, 8.301, 8.294], [8.152, 9.265, 11.466], [5.387, 7.601, 7.903], [7.51, 8.94, 6.836], [8.665, 5.15, 12.93], [3.474, 5.268, 12.275], [2.685, 3.723, 7.637], [7.8, 0.941, 7.427], [1.02, 2.888, 10.91], [9.202, 10.196, 5.281], [4.745, 2.1, 10.252], [0.176, 9.542, 5.612], [1.988, 5.659, 11.786], [9.549, 5.746, 5.533], [3.084, 0.639, 12.017], [9.678, 7.092, 11.704], [5.148, 8.707, 5.641], [6.307, 1.23, 8.074], [0.181, 9.492, 7.226], [1.786, 8.709, 10.738], [4.682, 3.683, 10.46], [9.593, 8.299, 9.351], [4.871, 6.264, 10.279], [7.356, 5.357, 8.941], [5.132, 10.328, 5.897], [6.017, 4.784, 12.344], [1.743, 5.409, 5.697], [5.978, 4.854, 8.139], [1.555, 4.425, 10.804], [0.517, 6.892, 7.504], [3.518, 1.782, 9.25], [4.767, 5.021, 11.343], [0.481, 6.482, 5.93], [0.49, 7.967, 5.144], [2.345, 2.781, 5.212], [3.814, 0.568, 5.352], [5.761, 8.711, 10.463], [1.677, 8.596, 9.134], [10.073, 2.771, 11.652], [2.765, 4.144, 6.067], [6.256, 7.944, 6.572], [7.711, 4.781, 10.424], [7.036, 7.031, 12.077], [8.501, 5.274, 7.809], [4.507, 1.308, 11.636], [6.557, 0.323, 5.234], [7.849, 10.387, 6.165], [6.682, 8.597, 11.826], [3.929, 7.526, 14.999], [1.267, 0.123, 5.04], [0.988, 2.424, 9.361], [5.297, 0.058, 7.523], [2.272, 2.344, 8.383], [1.971, 1.234, 7.253], [5.749, 4.013, 6.748], [7.004, 6.656, 5.954], [9.5, 8.516, 10.964], [10.425, 2.886, 24.565], [6.718, 4.441, 17.491], [7.31, 4.643, 21.164], [3.611, 7.931, 19.641], [7.688, 1.159, 21.37], [4.027, 4.635, 24.992], [2.585, 8.134, 23.47], [5.176, 6.383, 24.558], [3.406, 4.678, 19.463], [7.646, 8.124, 21.408], [0.416, 3.271, 14.162], [10.423, 6.385, 24.574], [6.425, 6.384, 22.973], [6.467, 1.133, 24.939], [0.864, 6.404, 20.896], [10.159, 4.668, 20.809], [9.276, 8.136, 25.0], [10.445, 8.109, 20.875], [9.279, 1.142, 25.0], [2.809, 9.845, 19.497], [9.276, 4.634, 24.995], [5.174, 9.881, 24.564], [1.074, 9.762, 20.812], [1.175, 9.879, 22.988], [8.401, 9.985, 14.471], [9.141, 0.888, 19.257], [2.24, 2.983, 19.298], [1.218, 4.637, 24.938], [3.824, 4.789, 17.453], [5.347, 8.409, 20.442], [4.484, 1.827, 17.713], [3.703, 9.882, 23.176], [2.408, 8.054, 21.372], [2.778, 2.921, 15.622], [3.091, 6.633, 16.507], [8.954, 2.887, 23.176], [1.219, 1.135, 24.938], [7.84, 8.136, 23.467], [8.387, 6.367, 16.576], [4.027, 8.133, 24.991], [10.426, 9.885, 24.576], [6.453, 6.582, 20.863], [8.954, 9.888, 23.189], [3.699, 6.384, 23.175], [0.933, 2.877, 20.863], [1.182, 2.884, 22.983], [4.618, 6.053, 20.306], [10.417, 1.039, 20.943], [1.173, 6.388, 22.987], [3.706, 2.882, 23.182], [6.468, 4.64, 24.939], [6.408, 2.72, 20.879], [4.028, 1.132, 24.995], [6.663, 9.878, 20.806], [3.107, 10.603, 13.531], [9.939, 8.927, 16.371], [5.489, 1.188, 14.992], [7.841, 1.137, 23.472], [5.265, 0.866, 20.457], [8.952, 6.387, 23.186], [6.467, 8.13, 24.934], [10.34, 6.87, 16.334], [7.838, 4.637, 23.467], [3.518, 1.313, 19.53], [5.174, 2.884, 24.571], [0.572, 1.094, 15.392], [6.428, 2.89, 22.988], [2.426, 1.273, 21.288], [1.217, 8.136, 24.948], [6.428, 9.88, 22.982], [2.589, 4.633, 23.466], [2.59, 1.133, 23.468], [1.023, 3.189, 16.183], [5.398, 4.139, 15.042], [10.629, 9.948, 18.995], [4.249, 7.518, 17.843], [7.327, 6.409, 19.014], [2.256, 4.611, 21.33], [9.951, 6.979, 14.443], [1.569, 7.869, 16.926], [5.029, 2.959, 16.309], [4.692, 3.248, 20.087], [6.183, 9.433, 15.971], [1.783, 1.141, 17.662], [7.644, 0.604, 15.627], [10.053, 5.863, 18.524], [7.757, 2.792, 19.31], [0.378, 9.307, 11.352], [6.654, 6.289, 17.196], [1.338, 5.4, 16.156], [7.051, 1.947, 16.791], [0.806, 10.17, 16.939], [3.241, 9.957, 16.098], [8.459, 2.111, 14.15], [8.913, 4.415, 18.951], [9.395, 0.85, 17.281], [4.554, 9.612, 14.769], [10.198, 2.831, 19.126], [9.816, 3.746, 16.775], [2.161, 6.376, 19.327], [5.856, 9.224, 13.077], [10.111, 1.76, 13.347]]}, "run_times": ["melt and quench of 2 cells with the learned potential PET-MAD, 64 runs (174 atoms): 2,227 to 6,177 s each on 4 vCPUs (AMD EPYC, Intel Xeon).", "r²SCAN relaxation, 127 runs (174 atoms): 573 to 6,241 s each on 16 vCPUs (AMD EPYC, Intel Xeon).", "HSE06 single point, 4 runs (174 atoms): 844 to 1,177 s each on 16 vCPUs (AMD EPYC)."]}